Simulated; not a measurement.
{"formula": "V14WRu", "space_group": "Cmmm", "property": "magnetic ground state among collinear orders", "method": {"name": "r²SCAN", "program": "dft", "known_error": "On metals of V to Ni other than oxides and halides in our tests, it told rightly whether a magnet has a net moment or is an antiferromagnet in 82 of 96, made strong magnets' net moments 14% too large on average, and gave moments to 13 of 22 that have no magnetic order. Its competing phases and elements may have used any of our builds. Put on one zero, their energies agreed within 0.13 meV per atom in nine of ten, but about one magnetic run in fifty ended in another state."}, "notes": ["The moments are spins alone, and a site's is that within a sphere whose radius is about 0.4 of its atom's shortest bond.", "A label such as V2 counts that element's sites, in the structure's order.", "The values with spin–orbit coupling rest on a further run, with no atom moved and the spins started along c. All the others leave it out.", "Plain r²SCAN's moments in the antiferromagnetic metals that we tested were about right where the measured ones are large, but 1 to 2 μB too high where those are about 2 μB or less. Plain r²SCAN also gives moments, small or large, to many metals that have no magnetic order."], "caution": "Some of these results are doubtful; see the notes after them.", "structure": {"cell": {"a": 5.994, "b": 8.466, "c": 8.453}, "sites": [["V", "2a", 0, 0, 0], ["V", "2b", 0.5, 0, 0], ["V", "4e", 0.25, 0.25, 0], ["V", "4f", 0.25, 0.25, 0.5], ["V", "8n", 0, 0.2514, 0.2434], ["V", "8o", 0.2486, 0, 0.2483], ["W", "2c", 0.5, 0, 0.5], ["Ru", "2d", 0, 0, 0.5]], "relaxed_in": "r²SCAN", "starting_structure": "a calculated one from the Alexandria database"}, "values": {"magnetic_order": "antiferromagnetic", "kind_of_order_is_decided_in_this_method": false, "net_moment_μB_per_formula_unit": 0.0, "site_moments_μB": {"V2": [0.5, -0.5], "V3": [0.26, -0.26, 0.0], "V4": [0.07, -0.07, 0.0], "V5": [0.26, -0.26], "V6": [0.04, -0.04]}, "with_spin_orbit": {"sizes_of_spin_moments_μB": {"V": {"from": 0.0, "to": 0.59}}}, "without_it_on_the_same_k_points": {"sizes_of_spin_moments_μB": {"V": {"from": 0.0, "to": 0.6}}}, "list_of_orders": [{"order": "the ground state's order (spins opposed in all of the V3–V5 pairs at 2.54 Å, all of the V2–V5 pairs at 2.94 Å and none of the V5–V5 pairs at 4.35 Å)", "energy_meV_per_magnetic_atom": -0.5}, {"order": "spins opposed in all of the V3–V5 pairs at 2.54 Å, all of the V2–V5 pairs at 2.94 Å and all of the V5–V5 pairs at 4.35 Å", "energy_meV_per_magnetic_atom": -0.4}, {"order": "no moments", "energy_meV_per_magnetic_atom": 0}]}, "ground_state": {"method": "r²SCAN", "program": "dft", "energy_above_hull_meV_per_atom": 12}, "notes_on_the_results": {"notes": ["By their coarse meshes of k-points, the list's energies can be several meV off.", "The magnetic order is undecided, since the lowest states are too close to rank with confidence. The values are for one of them. Spins are opposed in all of the V3–V5 pairs at 2.55 Å and in none of the V2–V3 pairs at 2.59 Å. The spins form alternating (110) layers, 1.2 to 2.5 Å apart. Only some starts reach its moments, and DFT often gives such a metal moments that the real one lacks, so this one's may not be real.", "This is the lowest state found from nine collinear starts. The list's distances and energies, per magnetic atom, are from rougher runs with fewer k-points, on the structure relaxed from parallel spins. With the two compared states relaxed and with the full k-points, this state lies 0.5 meV per magnetic atom below the state without moments. The atoms that count as magnetic here are 3/7 of the V."]}}